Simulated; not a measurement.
{"formula": "C7H6BrNO", "space_group": "P2_12_12_1", "property": "band gap", "method": {"name": "HSE06, without phonons or spin–orbit coupling, but for the values that name the coupling", "program": "dft", "known_error": ""}, "notes": ["Coordinates of k are in the reciprocal axes of the conventional cell."], "structure": {"cell": {"a": 4.593, "b": 6.57, "c": 22.486}, "sites": [["C", "4a", 0.0061, 0.2404, 0.345], ["C", "4a", 0.0283, 0.4954, 0.4228], ["C", "4a", 0.0542, 0.9934, 0.8952], ["C", "4a", 0.0955, 0.0649, 0.3164], ["C", "4a", 0.1369, 0.3053, 0.3982], ["C", "4a", 0.1429, 0.8157, 0.9232], ["C", "4a", 0.1834, 0.0492, 0.842], ["H", "4a", -0.0055, 0.0179, 0.2751], ["H", "4a", 0.0263, 0.3224, 0.0081], ["H", "4a", 0.1183, 0.5842, 0.5856], ["H", "4a", 0.0396, 0.7714, 0.9643], ["H", "4a", 0.1689, 0.8299, 0.1742], ["H", "4a", 0.1766, 0.0506, 0.0952], ["O", "4a", 0.1033, 0.4455, 0.9865], ["N", "4a", 0.1367, 0.616, 0.4619], ["Br", "4a", 0.0488, 0.285, 0.8014]], "relaxed_in": "r²SCAN+rVV10", "starting_structure": "a measured one from the Crystallography Open Database"}, "values": {"band_gap_eV": 3.85, "gap_type": "indirect", "valence_top_at": "zone-boundary point k = (0.5, 0, 0)", "conduction_bottom_at": "Γ", "least_direct_gap_eV": 4.01, "least_direct_gap_at": "Γ", "band_gap_with_spin_orbit_eV": 3.84}, "ground_state": {"method": "r²SCAN+rVV10", "program": "dft", "energy_above_hull_meV_per_atom": 398, "band_gap_eV": 3.08, "magnetic_order": "none"}, "notes_on_the_results": {"notes": ["The gap with spin–orbit coupling is HSE06's, less the 0.01 eV that the coupling takes from the gap in r²SCAN on this structure.", "The remaining notes are on the crystal's structure and ground state.", "Its volume ends 5% smaller than in the measured structure from which it began. The calculation leaves out thermal and zero-point expansion."]}, "run_times": {"this_property": ["HSE06 single point with band energies (64 atoms, 12 k-points, bands at 9 k-points): 63 s on 32 vCPUs (Intel Xeon).", "r²SCAN single point, 2 runs (64 atoms): 10 s (18 k-points) and 35 s (60 k-points) on 16 vCPUs (Intel Xeon).", "r²SCAN single point with band energies, 3 runs (64 atoms, 18 k-points): from 9 s (bands at 12 k-points) to 29 s (bands at 42 k-points) on 16 vCPUs, summing to 48 s.", "r²SCAN+SOC single point with band energies (64 atoms, 18 k-points, with a search for the band edges over many further k-points): 4.0 min on 16 vCPUs (Intel Xeon).", "Together these used 2.0 vCPU-hours.", "Of these, the runs added for a study of the band edges with spin–orbit coupling (methods run: r²SCAN, r²SCAN+SOC) used 89 vCPU-minutes.", "A calculation may also rest on runs that weren't added for it."]}}